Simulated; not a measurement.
{"formula": "Ag4ScF7", "space_group": "C2/m", "property": "Bader charges", "method": {"name": "r²SCAN, with Bader's analysis of the density", "program": "our DFT code", "known_error": "In our tests on over 100 crystals, our DFT code's and VASP's mean charges of an element differed by 0.01 e in the median, and by about 0.3 e at most, in perchlorates, where our DFT code's match a calculation with all the electrons."}, "notes": ["Sites are numbered by element in the order of the structure's list, and are given only where an element's atoms differ by 0.05 e or more.", "A Bader charge is not an oxidation state: in a salt it's usually smaller, and in an alloy it also counts how the atoms share the space.", "Our own script averages the atoms' charges, and gives any maximum of the density on a bond between two like atoms of a non-metal or metalloid to those atoms.", "The remaining notes are on the crystal's structure and ground state.", "r²SCAN puts Cu's and Ag's filled d levels too high, so such a compound's gap is typically 1 to 2 eV too narrow, and can close."], "caution": "The crystal's structure or ground state is in some doubt; see the notes after the results.", "structure": {"cell": {"a": 16.534, "b": 4.028, "c": 5.506, "beta": 103.06}, "sites": [["Ag", "4i", 0.2891, 0, 0.7801], ["Ag", "4i", 0.4099, 0, 0.4625], ["Sc", "2a", 0, 0, 0], ["F", "2b", 0, 0.5, 0], ["F", "4i", 0.0672, 0, 0.7418], ["F", "4i", 0.1047, 0, 0.2695], ["F", "4i", 0.2742, 0, 0.2295]], "relaxed_in": "r²SCAN", "starting_structure": "a calculated one from the Alexandria database"}, "values": {"mean_charges_e": {"Ag": 0.76, "Sc": 2.24, "F": -0.76}, "charges_of_unlike_sites_e": {"F1": -0.79, "F2": -0.76, "F3": -0.76, "F4": -0.74}, "mean_basin_volumes_Å3": {"Ag": 19.2, "Sc": 7.9, "F": 13.4}}, "ground_state": {"method": "r²SCAN", "program": "our DFT code", "energy_above_hull_meV_per_atom": 60, "magnetic_order": "none"}, "notes_on_the_results": {"notes": ["The remaining notes are on the crystal's structure and ground state.", "The crystal's relaxation moved far from the starting structure."]}, "run_times": {"this_property": ["Our DFT code, r²SCAN single point with Bader charges (12 atoms, 240 k-points): 20 s on 4 vCPUs (AMD EPYC)."]}}